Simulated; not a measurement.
{"formula": "La2PtCu3", "space_group": "Pmm2", "property": "electric field gradients and quadrupole couplings", "method": {"name": "r²SCAN", "program": "dft", "known_error": "These runs use's own PAW data, which differ from the ground state's."}, "notes": ["The gradients are for atoms at rest. Vzz is the tensor's principal value of largest size. A coupling is the size of eQVzz/h, for the isotope's tabulated quadrupole moment Q (Stone, IAEA, INDC(NDS)-0833, 2021). A site's number counts its element's sites in the structure's order.", "Spin–orbit coupling is left out, which can move the gradients at and beside Pt. In our tests it moved some heavy elements' by next to nothing, and Bi's in Bi₂Se₃ by over half.", "We haven't compared a gradient at Pt with measurement, so the known error doesn't cover it."], "structure": {"cell": {"a": 3.913, "b": 4.287, "c": 7.569}, "sites": [["La", "1a", 0, 0, 0], ["La", "1b", 0, 0.5, 0.4867], ["Pt", "1c", 0.5, 0, 0.3323], ["Cu", "1c", 0.5, 0, 0.6712], ["Cu", "1d", 0.5, 0.5, 0.1469], ["Cu", "1d", 0.5, 0.5, 0.8259]], "relaxed_in": "r²SCAN", "starting_structure": "a calculated one from the Alexandria database"}, "values": {"sites": {"La1": {"Vzz_1e21_V_per_m2": 3.42, "asymmetry": 0.39, "isotope": "139La", "quadrupole_coupling_size_MHz": 17.0, "highest_NQR_line_MHz": 3.59}, "La2": {"Vzz_1e21_V_per_m2": 3.36, "asymmetry": 0.28, "isotope": "139La", "quadrupole_coupling_size_MHz": 16.7, "highest_NQR_line_MHz": 3.55}, "Pt": {"Vzz_1e21_V_per_m2": 25.1, "asymmetry": 0.34, "Vzz_axis": "along a"}, "Cu1": {"Vzz_1e21_V_per_m2": 5.76, "asymmetry": 0.3, "isotope": "63Cu", "quadrupole_coupling_size_MHz": 30.6, "highest_NQR_line_MHz": 15.5}, "Cu2": {"Vzz_1e21_V_per_m2": 6.83, "asymmetry": 0.07, "isotope": "63Cu", "quadrupole_coupling_size_MHz": 36.3, "highest_NQR_line_MHz": 18.2}, "Cu3": {"Vzz_1e21_V_per_m2": 5.0, "asymmetry": 0.08, "isotope": "63Cu", "quadrupole_coupling_size_MHz": 26.6, "highest_NQR_line_MHz": 13.3}}}, "ground_state": {"method": "r²SCAN", "program": "dft", "energy_above_hull_meV_per_atom": 29, "magnetic_order": "none"}, "notes_on_the_results": {"notes": ["By Löwdin's projections in the DFT code, Pt's d orbitals hold 9.11 electrons, and dxy + dx²−y² − (dxz + dyz)/2 − dz² is −0.02, with z along the axis of Vzz. These counts move charge from anions to cations, so they compare only between sites with like neighbours, and to about 0.03 electron. A positive imbalance makes Vzz more positive, but uneven p orbitals, which aren't counted, often outweigh it.", "The gradient at Pt is what is left of large parts that cancel.", "At La1, La2, Cu1, Cu2 and Cu3, a coarser mesh of k-points may change the gradient by up to a quarter, or by 0.04 × 10²¹ V/m² where it is small."]}, "run_times": {"this_property": ["r²SCAN single point with electric field gradients (6 atoms, 3,120 k-points): 5.4 min on 4 vCPUs (Intel Xeon).", "r²SCAN single point with electric field gradients on a coarser k-mesh as a check (6 atoms, 1,452 k-points): 94 s on 4 vCPUs (Intel Xeon).", "r²SCAN single point (6 atoms, 700 k-points): 72 s on 4 vCPUs (AMD EPYC).", "Together these used 33 vCPU-minutes."]}}